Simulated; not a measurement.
{"formula": "NiFe2O4", "space_group": "Imma", "property": "the elastic constants, and the bulk, shear and Young's moduli", "method": {"name": "small strains, starting from the crystal as relaxed in revPBE", "program": "our DFT code", "run_in": "revPBE", "as_run": ["Our DFT code strained the relaxed crystal, in revPBE."], "by_quantity": ["elastic constant C₁₁, elastic constant C₁₂, elastic constant C₁₃, elastic constant C₃₃, elastic constant C₄₄, elastic constant C₆₆: revPBE; in the model cell's axes, which needn't be the real crystal's"], "in_general": "The cell is strained slightly along each independent direction, its atoms are relaxed, and the elastic constants are read from the stresses, in the ground state's own method and magnetic order. The moduli are Hill's means for a dense polycrystal at 0 K. They say how a perfect crystal gives at first, and nothing of when it yields or breaks. Our DFT code, VASP or ABINIT gives the forces and stresses, and our own scripts fit the constants to them. Outside our DFT code they also relax the atoms, and they correct VASP's stress for its cutoff.", "caveats": ["The ground state's runs didn't search the filling of the open d or f shell, so a state of lower energy, perhaps with a gap, may have been missed.", "The real crystal is a cubic inverse spinel, with Ni and Fe mixed on the octahedral sites. This is an ordered model of it, in Imma, whose a and b axes lie at 45° to the cube's."]}, "notes": ["Our DFT code strained the relaxed crystal, in revPBE."], "structure": {"cell": {"a": 5.949, "b": 5.973, "c": 8.357}, "sites": [["Ni", "4a", 0, 0, 0], ["Fe", "4c", 0.25, 0.25, 0.25], ["Fe", "4e", 0, 0.25, 0.6232], ["O", "8h", 0, 0.0116, 0.2483], ["O", "8i", 0.2407, 0.25, 0.0075]], "relaxed_in": "revPBE", "starting_structure": "a calculated one from the Materials Project"}, "values": {"bulk_modulus_in_GPa": 163, "shear_modulus_in_GPa": 60, "Young's_modulus_in_GPa": 161}, "notes_on_the_results": {"notes": ["Elastic constants in GPa (atoms relaxed under strains of about 2%, x along a and y in the plane of a and b): C₁₁ = 252, C₁₂ = 106, C₁₃ = 123, C₂₂ = 257, C₂₃ = 136, C₃₃ = 228, C₄₄ = 65.5, C₅₅ = 65.9, C₆₆ = 49.8.", "A polycrystal, by Hill's mean: bulk modulus 163 GPa, shear modulus 60.2 GPa, Young's modulus 161 GPa, Poisson's ratio 0.34."]}, "run_times": {"this_calculation": ["Our DFT code, revPBE relaxation in a fixed cell for the elastic constants, 7 runs (14 atoms, 12×12×12 k-mesh, spin-polarised): from 59 s (3 steps) to 11 min (6 steps) on 16 vCPUs, summing to 46 min."]}}